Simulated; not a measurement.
{"formula": "WO2Cl2", "space_group": "Pmc2_1", "property": "point defect", "of": {"defect": "Se on Cl's site"}, "method": {"name": "DD-RSH-CAM supercell at one k-point, with the atoms held where r²SCAN+rVV10 left them after a search in PBEsol, and corrected for its size", "program": "VASP 6.6.1, with our DFT code for the band gap and the permittivities, and pydefect 0.10.1 for the correction", "known_error": "Four deep acceptors' levels were 0.4 to 1.2 eV deeper than measured."}, "notes": ["Charges from +3 to −1 were calculated, in a supercell of 50 atoms whose images lie 10.9 Å apart. There, at one mean-value k-point, away from Γ, VASP relaxed 17 defect structures with PBEsol, and then, with r²SCAN+rVV10, the best at each charge that the defect held. A relaxation stops, often at its first step in the second functional, once it is predicted to gain under 4 meV more in the first or 8 meV in the second, and that gain is counted. One that runs out of steps may have up to 50 meV left. The size correction (after Kumagai and Oba) uses a static permittivity of 3.9 to 8.9 by axis.", "The remaining notes are on the crystal's structure and ground state.", "The gap in r²SCAN+rVV10 is typically 20 to 30% too narrow, by our tests."], "caution": "Some of these results are doubtful; see the notes after them.", "values": {"host_band_gap_eV": 4.64, "stable_charges": [3, 2, 1, 0, -1], "further_charges_may_be_stable": true, "transition_levels": [{"charges": "+3/+2", "above_valence_band_eV": 2.19, "below_conduction_band_eV": 2.45}, {"charges": "+2/+1", "above_valence_band_eV": 2.24, "below_conduction_band_eV": 2.39}, {"charges": "+1/0", "above_valence_band_eV": 2.97, "below_conduction_band_eV": 1.67}, {"charges": "0/-1", "above_valence_band_eV": 3.48, "below_conduction_band_eV": 1.16}]}, "structure": {"cell": {"a": 7.978, "b": 3.865, "c": 7.623}, "sites": [["W", "2a", 0, 0.0554, 0], ["O", "2a", 0, 0.0071, 0.2308], ["O", "2a", 0, 0.4925, 0.483], ["Cl", "4c", 0.2838, 0.0165, 0.4664]], "relaxed_in": "r²SCAN+rVV10", "starting_structure": "a calculated one from the Materials Project"}, "ground_state": {"method": "r²SCAN+rVV10", "program": "our DFT code", "energy_above_hull_meV_per_atom": 17, "magnetic_order": "none"}, "notes_on_the_results": {"notes": ["VASP then ran DD-RSH-CAM on five of the defect's structures and on the perfect cell, with the atoms held. Those are the states that were stable in r²SCAN or might become so, and the hybrid hasn't tested any other charge. The valence-band top is the perfect cell's highest level, moved by r²SCAN's step from its k-point to the true top, and the gap of 4.6 eV is DD-RSH-CAM's by our DFT code. These values leave out spin–orbit coupling, which narrows the ground state's gap by 0.07 eV. DD-RSH-CAM's share of exact exchange falls from 100% at short range to 28% at long range, which is the inverse of the crystal's electronic permittivity, and is half way between at 0.4 Å. Where a band edge is made of d levels whose shell isn't full, DD-RSH-CAM's gap can be far too wide: by 1 to 3 eV in the monoxides from MnO to NiO (Liu et al., 2020, J. Phys.: Condens. Matter 32, 015502). In our tests it is 0.7 eV too wide in TiO₂, whose shell is empty, and in LiCoO₂, whose cobalt has no moment, it is 6.5 eV where HSE06 gives 4.2.", "As the Fermi level rises through the gap, the defect's charge goes from +3 to +2, then +1, then 0, then −1. (+3/+2) lies 2.19 eV above the valence-band top and 2.45 eV below the conduction-band bottom. (+2/+1) lies 2.24 eV above the valence-band top and 2.39 eV below the conduction-band bottom. (+1/0) lies 2.97 eV above the valence-band top and 1.67 eV below the conduction-band bottom. (0/−1) lies 3.48 eV above the valence-band top and 1.16 eV below the conduction-band bottom.", "Counting from the valence-band top, the study from r²SCAN+rVV10's energies, in HSE06's gap of 3.2 eV, has (+3/+2) at 1.14 eV; (+2/+1) at 1.29 eV; (+1/0) at 2.09 eV; (0/−1) at 2.28 eV. That puts (+3/+2) 2.05 eV, (+2/+1) 1.91 eV, (+1/0) 1.11 eV and (0/−1) 0.92 eV below HSE06's conduction-band bottom.", "At a charge of −1, it has 1 W at 2.29 Å, where Cl had 1 W at 2.30 Å. At a charge of 0, with one unpaired electron and 60% of the atoms' spin on one Se, it has 1 W at 2.47 Å and 1 O at 2.95 Å, where Cl had 1 W at 2.30 Å and 1 O at 2.92 Å. At a charge of +1, it has 1 Cl at 2.21 Å and 1 W at 2.60 Å, where Cl had 1 W at 2.30 Å, and lies 0.6 Å off the site, and one Cl atom has moved 1.1 Å towards the defect's site. At a charge of +2, with one unpaired electron and 62% of the atoms' spin on one Se, it has 1 Cl at 2.12 Å, where Cl had 1 W at 2.30 Å (of which 1 W is now 2.75 Å away), and lies 0.3 Å off the site, and one Cl atom has moved 1.7 Å towards the defect's site. At a charge of +3, it has 2 Cl at 2.13 to 2.18 Å, where Cl had 1 W at 2.30 Å (of which 1 W is now 2.87 Å away), and lies 0.5 Å off the site, and one Cl atom has moved 1.9 Å towards the defect's site.", "At a charge of −1, DD-RSH-CAM leaves a force of 1.2 eV/Å, net of any in the perfect cell, on an atom, so that state might gain up to some tenths of an eV by relaxing.", "At a charge of +3 and +1 at least one starting structure didn't settle, or rearranged the whole cell, and is left out.", "No charge more positive than +3 was calculated, though it may reach one, so a level may be missing. Only the nearest neighbours are listed, so longer bonds may be left out.", "The charge +2 is stable by only 0.03 eV, which is within this method's error, so it may not be stable at all.", "The remaining notes are on the crystal's structure and ground state.", "The crystal lies 17 meV per atom above another structure of this formula, one from our own calculations in space group Cc."]}, "run_times": {"this_property": ["Our DFT code, r²SCAN DFPT permittivity and Born charges with their ground state (10 atoms, 72 k-points, further k-points of its own for the field's response): 21 s on 16 vCPUs (AMD EPYC).", "Our DFT code, RPA@r²SCAN dielectric matrix at one q-point with its ground state (10 atoms, 2 k-points, 981 empty bands, 150 eV screening cutoff): 15 s on 16 vCPUs (AMD EPYC).", "Our DFT code, DD-RSH-CAM single point (10 atoms, 54 k-points): 45 s on 16 vCPUs (AMD EPYC).", "Our DFT code, DD-RSH-CAM's screened stand-in single point with band energies (10 atoms, 54 k-points, bands at 4 k-points): 2.4 min on 16 vCPUs (AMD EPYC).", "Our DFT code, r²SCAN single point, 2 runs (10 atoms): 11 s (40 k-points) and 18 s (160 k-points) on 4 vCPUs (AMD EPYC).", "Our DFT code, r²SCAN single point with band energies, 2 runs (10 atoms, 40 k-points): 12 s (bands at 20 k-points) and 24 s (bands at 69 k-points) on 4 vCPUs (AMD EPYC).", "Our DFT code, HSE06 single point with band energies (10 atoms, 54 k-points, bands at 4 k-points): 63 s on 16 vCPUs (AMD EPYC).", "Our DFT code, r²SCAN single point with band energies (10 atoms, 108 k-points, bands at 4 k-points): 10 s on 4 vCPUs (AMD EPYC).", "Our DFT code, r²SCAN DFPT Γ-point phonons, permittivity and Born charges with their ground state (10 atoms, 72 k-points, further k-points of its own for the field's response): 33 s on 16 vCPUs (AMD EPYC).", "pydefect, finite-size charge corrections, 22 runs: 2 to 3 s each on 4 vCPUs, summing to 56 s.", "Its runs, timed or not, include those on the perfect crystal, and the semilocal search for the defect's structures."]}}